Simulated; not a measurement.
{"formula": "VCo2Al3", "space_group": "P4/mmm", "property": "magnetic ordering temperature, exchange couplings and magnons", "method": {"name": "r²SCAN linear response, with a classical Monte Carlo", "program": "The DFT code and UppASD 6.0.2"}, "notes": ["The spins are turned slightly, with all the electrons free to relax, and the energy is mapped on E = −Σ J e·e over pairs of unit vectors, so a positive J favours parallel spins.", "The Curie–Weiss temperature is much rougher than an ordering temperature, and can have the wrong sign where couplings compete.", "A coupling's neighbours are the number of such pairs that an atom of its first site has, on average.", "The remaining notes are on the crystal's structure and ground state.", "r²SCAN can give a metal moments that are too large, or that the real one lacks, and can choose the wrong order."], "caution": "Some of these results are doubtful; see the notes after them.", "values": {"neel_temperature_K": 1020, "mean_field_temperature_K": 1520, "curie_weiss_temperature_K": -1250, "model_keeps_the_order": true, "magnon_bandwidth_meV": 604, "fastest_magnon_speed_km_per_s": 180, "slowest_magnon_speed_km_per_s": 120, "mean_spins_with_what_they_induce_μB": {"V": 1.75, "Co": 0.55}, "chief_couplings": [{"pair": "V–V", "distance_Å": 2.76, "neighbours": 4, "spins": "opposed", "J_meV": -92.0}, {"pair": "V–V", "distance_Å": 3.9, "neighbours": 4, "spins": "parallel", "J_meV": -17.3}, {"pair": "V–V", "distance_Å": 5.52, "neighbours": 4, "spins": "parallel", "J_meV": 10.8}, {"pair": "Co–Co", "distance_Å": 2.76, "neighbours": 4, "spins": "opposed", "J_meV": -1.0}, {"pair": "Co–Co", "distance_Å": 2.98, "neighbours": 1, "spins": "parallel", "J_meV": 19.1}, {"pair": "Co–Co", "distance_Å": 3.9, "neighbours": 4, "spins": "parallel", "J_meV": -2.4}, {"pair": "Co–Co", "distance_Å": 4.06, "neighbours": 4, "spins": "opposed", "J_meV": -7.5}, {"pair": "V–Co", "distance_Å": 3.45, "neighbours": 2, "spins": "parallel", "J_meV": 18.8}, {"pair": "V–Co", "distance_Å": 6.43, "neighbours": 2, "spins": "parallel", "J_meV": 9.4}]}, "structure": {"cell": {"a": 2.759, "c": 9.885}, "sites": [["V", "1a", 0, 0, 0], ["Co", "2g", 0, 0, 0.3495], ["Al", "1d", 0.5, 0.5, 0.5], ["Al", "2h", 0.5, 0.5, 0.2009]], "relaxed_in": "r²SCAN", "starting_structure": "a calculated one from the Alexandria database"}, "ground_state": {"method": "r²SCAN", "program": "dft", "energy_above_hull_meV_per_atom": null, "magnetic_order": "antiferromagnetic", "kind_of_order_is_decided_in_this_method": null}, "notes_on_the_results": {"notes": ["The state that began with all its spins parallel has moments of quite other sizes, and lies 28 meV per spin above this order in r²SCAN, which is far less than in the model. So its spins don't follow the model, and none of these values can be relied on.", "In this calculation it is a metal.", "All of one atom's couplings add up to: V +482, Co +85.2 meV. In such a sum each counts as positive where it favours this order. The model fades them out between 12 and 24 Å, and each sum is of the faded ones, though the chief couplings are given whole. In the model, parallel spins lie 175 meV per spin above this order, with the structure held.", "In the model this order is stable against every small turn, so no spiral, canting or other order lies lower.", "Pairs with the small moments of Co carry 44% of the couplings. Such moments change their size as they turn, which the model leaves out, so the temperatures are rough.", "The magnons are from linear spin-wave theory without anisotropy. The higher magnons would be broadened by the electrons' spin flips.", "The response is on a k-mesh of 845 points, with a smearing of 0.1 eV.", "A metal's distant couplings converge slowly. In our test on 142 metals of up to 16 atoms, by the force theorem, a k-mesh 1.5 times as fine, with the couplings faded out by 36 Å, changed the mean-field temperature by a median 1%. It changed those stiffnesses and magnon speeds that we would give as values by a median 3%, and one in ten by over 14%, and it reversed the order's stability against small turns in 9 of the metals.", "The remaining notes are on the crystal's structure and ground state.", "Whether the kind of order is decided isn't given, since it didn't pass our checks.", "The energy above the hull isn't given, since it didn't pass our checks."]}, "run_times": {"this_property": ["r²SCAN single point (12 atoms, 100 k-points, spin-polarised, light settings): 7 s on 4 vCPUs (AMD EPYC).", "r²SCAN single point with exchange couplings (12 atoms, 845 k-points, spin-polarised): 19 min on 8 vCPUs (Intel Xeon).", "UppASD, classical Heisenberg Monte Carlo temperature scan with the model's ground state and spin waves (6 spins and 6,946 couplings per cell, supercells of some thousands of spins): 6.9 min on 4 vCPUs (AMD EPYC).", "Together these used 3.0 vCPU-hours."]}}